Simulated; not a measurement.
{"formula": "Na3LiCe3S8", "space_group": "R-3m", "property": "spin–orbit splittings at the band edges", "method": {"name": "r²SCAN with spin–orbit coupling", "program": "dft", "known_error": "In our tests on 11 semiconductors with no atom heavier than tellurium, r²SCAN's split-off energies were typically 5% under the measured ones (in Carrier and Wei, arXiv:cond-mat/0403409), while its gaps are usually too narrow, and its spin splittings have had only one test against measurement (Sakano et al., arXiv:1205.3005)."}, "notes": ["The bands, and so the gap, were made self-consistent with spin–orbit coupling, with no atom moved.", "The crystal has an inversion, which with time reversal keeps every level twofold, so no band's spins are split.", "Coordinates of k are in the reciprocal axes of the conventional cell.", "The remaining notes are on the crystal's structure and ground state.", "r²SCAN leaves the 4f electron of trivalent Ce at the Fermi level, which can make an insulator a metal. A partly filled 4f shell has several states in r²SCAN, and a calculation can end in one that is up to 0.1 eV per atom above the lowest."], "caution": "The crystal's structure or ground state is in some doubt; see the notes after the results.", "structure": {"cell": {"a": 8.038, "c": 19.569}, "sites": [["Na", "9d", 0.5, 0, 0.5], ["Li", "3a", 0, 0, 0], ["Ce", "9e", 0.5, 0, 0], ["S", "6c", 0, 0, 0.2541], ["S", "18h", 0.1634, 0.8366, 0.5941]], "relaxed_in": "r²SCAN", "starting_structure": "a calculated one from the Alexandria database"}, "values": {"r²SCAN_gap_without_the_coupling_eV": 0.92, "r²SCAN_gap_with_the_coupling_eV": 0.79, "valence_top_at": "zone-boundary point k = (0, 0.5, 1)", "conduction_bottom_at": "zone-boundary point k = (0, 0, 1.5)", "valence_spin_splitting_meV": 0, "valence_spin_splitting_coefficient_α_eV_Å": 0, "conduction_spin_splitting_meV": 0, "conduction_spin_splitting_coefficient_α_eV_Å": 0}, "ground_state": {"method": "r²SCAN", "program": "dft", "energy_above_hull_meV_per_atom": 80, "magnetic_order": "none"}, "notes_on_the_results": {"notes": ["Without the coupling, neither edge is a threefold level that lies clear of the other bands, so no split-off energy is given.", "The remaining notes are on the crystal's structure and ground state.", "At its size, the gap in r²SCAN is typically 20 to 40% too narrow, by our tests, and can be under half the real one.", "Its Ce comes out tetravalent, with no moment, which is doubtful in a compound without N, O, F or Cl: in our tests Ce was trivalent in all 30 such compounds that had a gap and a measured structure, though most of their formulas ask for that. So the real crystal, if it exists, may have moments on Ce, and then a narrower gap or none, whatever the method's usual error."]}, "run_times": {"this_property": ["r²SCAN+SOC single point with band energies (15 atoms, 50 k-points, with a search for the band edges over many further k-points): 18 s on 16 vCPUs (Intel Xeon)."]}}